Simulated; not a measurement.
{"material": "amorphous La₁O₀.₉₁N₀.₃₉ on 4H-SiC", "family": "amorphous insulators on GaN and silicon carbide", "design": {"channel": "4H-SiC", "host": "La", "guest": null, "share": 0.3, "nitrogen": 0.3}, "what": "one periodic stack of amorphous La₁O₀.₉₁N₀.₃₉ and 4H-SiC(0001), with two interfaces", "formula": "La38C120H24N18O42Si120", "method": "Quenched from the melt with the learned potential PET-MAD, and partly relaxed in r²SCAN with the channel's inner planes held. The barriers use this stack's line-up, HSE06 edges for the channel, and dielectric-dependent PBE0 edges for the vibrating glass. The channel is two mirrored halves, whose backs are capped with hydrogen and face each other across a gap.", "check_against_measurements": {"summary": "Barriers for holes were compared with 18 photoemission values from three groups, mostly of simple oxides on GaN. A change of insulator within one group's values was 0.63 eV off, against 1.03 eV for predicting no change, but among the metal oxides alone it was hardly better than predicting no change. Barriers for electrons failed the same check (1.6 eV off, no better than no change), and oxynitrides, the interface's own dipole and the other properties are unchecked.", "properties": {"barrier for holes": {"bar": "missed, with an error in a change of 0.63 eV, where 0.5 was allowed and predicting no change gives 1.03", "least_change_taken_as_resolved": "0.65 eV"}}, "failed": {"barrier for electrons": "an error in a change of 1.63 eV, against a bar of 0.50 and 1.60 for predicting no change"}}, "known_limit": "Against 12 measured cases on GaN and SiC, ten of this method's conduction edges were within about 0.8 eV, as often high as low. MgO's was about 3 eV too low, and that of an oxide of Al and Ti 1.5 eV too high. So a change in the barrier for electrons between insulators was no better than predicting none.", "caveats": ["By our own rule, a cell is partly crystallised if its cations' strongest Bragg peak is over half a perfect crystal's. Glassy ones have 0.15 to 0.4 of it, and some lie between.", "The hybrid's gaps of these glasses can miss those of real films by about 2 eV either way. Silica's is 9.9 eV against a measured 8.9 (Afanas'ev and Stesmans, 2000), and MgO's barriers on GaN are 2.3 eV for holes and 0.1 for electrons, against a measured 1.2 and 2.8 (Supardan and colleagues, 2019)."], "quench_ps": 13.8, "partly_crystallised": false, "strongest_bragg_peak_of_the_cations": 0.389, "barriers_ev": {"electrons": -0.007, "holes": -0.329}, "r2scan_gap_at_one_k_point_ev": 0.597, "largest_force_left_ev_angstrom": 0.146, "structure_from_learned_potential": {"lattice_angstrom": [[9.228, 5.328, 0.0], [-9.228, 5.328, 0.0], [0.0, 0.0, 48.425]], "sites_fractional": [["Si", 0.0044, 0.4968, 0.5668], ["Si", 0.168, 0.8364, 0.5681], ["Si", 0.9998, 0.0045, 0.5709], ["Si", 0.1817, 0.3436, 0.5689], ["Si", 0.3334, 0.6694, 0.5529], ["Si", 0.3353, 0.1702, 0.5671], ["Si", 0.51, 0.5348, 0.5652], ["Si", 0.6481, 0.8105, 0.5647], ["Si", 0.4971, 0.9972, 0.5666], ["Si", 0.6675, 0.3409, 0.5697], ["Si", 0.8389, 0.6737, 0.5652], ["Si", 0.8255, 0.1609, 0.5676], ["C", 0.165, 0.6684, 0.553], ["C", 0.3337, 0.0014, 0.5538], ["C", 0.1676, 0.1699, 0.5549], ["C", 0.3355, 0.5039, 0.5504], ["C", 0.5005, 0.8374, 0.5506], ["C", 0.5016, 0.3464, 0.5558], ["C", 0.6774, 0.6701, 0.5491], ["C", 0.8248, 0.992, 0.5558], ["C", 0.6629, 0.1691, 0.5546], ["C", 0.8383, 0.5021, 0.5545], ["C", 0.0057, 0.8407, 0.5543], ["C", 0.0017, 0.329, 0.5549], ["Si", 0.1646, 0.667, 0.5129], ["Si", 0.3329, 0.0007, 0.5145], ["Si", 0.166, 0.1667, 0.5152], ["Si", 0.3335, 0.4983, 0.5121], ["Si", 0.5019, 0.8358, 0.512], ["Si", 0.5007, 0.3365, 0.5152], ["Si", 0.6689, 0.6669, 0.512], ["Si", 0.8321, 0.998, 0.5152], ["Si", 0.6659, 0.1677, 0.5149], ["Si", 0.8335, 0.4994, 0.5148], ["Si", 0.0015, 0.8361, 0.5148], ["Si", 0.9997, 0.3315, 0.515], ["C", 0.1667, 0.5, 0.501], ["C", 0.3333, 0.8333, 0.501], ["C", 0.1667, 1.0, 0.501], ["C", 0.3333, 0.3333, 0.501], ["C", 0.5, 0.6667, 0.501], ["C", 0.5, 0.1667, 0.501], ["C", 0.6667, 0.5, 0.501], ["C", 0.8333, 0.8333, 0.501], ["C", 0.6667, 1.0, 0.501], ["C", 0.8333, 0.3333, 0.501], ["C", 0.0, 0.6667, 0.501], ["C", 0.0, 0.1667, 0.501], ["Si", 0.1667, 0.5, 0.4619], ["Si", 0.3333, 0.8333, 0.4619], ["Si", 0.1667, 1.0, 0.4619], ["Si", 0.3333, 0.3333, 0.4619], ["Si", 0.5, 0.6667, 0.4619], ["Si", 0.5, 0.1667, 0.4619], ["Si", 0.6667, 0.5, 0.4619], ["Si", 0.8333, 0.8333, 0.4619], ["Si", 0.6667, 1.0, 0.4619], ["Si", 0.8333, 0.3333, 0.4619], ["Si", 0.0, 0.6667, 0.4619], ["Si", 0.0, 0.1667, 0.4619], ["C", 0.1667, 0.6667, 0.4489], ["C", 0.3333, 0.0, 0.4489], ["C", 0.1667, 0.1667, 0.4489], ["C", 0.3333, 0.5, 0.4489], ["C", 0.5, 0.8333, 0.4489], ["C", 0.5, 0.3333, 0.4489], ["C", 0.6667, 0.6667, 0.4489], ["C", 0.8333, 0.0, 0.4489], ["C", 0.6667, 0.1667, 0.4489], ["C", 0.8333, 0.5, 0.4489], ["C", 0.0, 0.8333, 0.4489], ["C", 0.0, 0.3333, 0.4489], ["Si", 0.1667, 0.6667, 0.4099], ["Si", 0.3333, 0.0, 0.4099], ["Si", 0.1667, 0.1667, 0.4099], ["Si", 0.3333, 0.5, 0.4099], ["Si", 0.5, 0.8333, 0.4099], ["Si", 0.5, 0.3333, 0.4099], ["Si", 0.6667, 0.6667, 0.4099], ["Si", 0.8333, 0.0, 0.4099], ["Si", 0.6667, 0.1667, 0.4099], ["Si", 0.8333, 0.5, 0.4099], ["Si", 0.0, 0.8333, 0.4099], ["Si", 0.0, 0.3333, 0.4099], ["C", 1.0, 0.5, 0.397], ["C", 0.1667, 0.8333, 0.397], ["C", 0.0, 0.0, 0.397], ["C", 0.1667, 0.3333, 0.397], ["C", 0.3333, 0.6667, 0.397], ["C", 0.3333, 0.1667, 0.397], ["C", 0.5, 0.5, 0.397], ["C", 0.6667, 0.8333, 0.397], ["C", 0.5, 1.0, 0.397], ["C", 0.6667, 0.3333, 0.397], ["C", 0.8333, 0.6667, 0.397], ["C", 0.8333, 0.1667, 0.397], ["Si", 1.0, 0.5, 0.3579], ["Si", 0.1667, 0.8333, 0.3579], ["Si", 0.0, 0.0, 0.3579], ["Si", 0.1667, 0.3333, 0.3579], ["Si", 0.3333, 0.6667, 0.3579], ["Si", 0.3333, 0.1667, 0.3579], ["Si", 0.5, 0.5, 0.3579], ["Si", 0.6667, 0.8333, 0.3579], ["Si", 0.5, 1.0, 0.3579], ["Si", 0.6667, 0.3333, 0.3579], ["Si", 0.8333, 0.6667, 0.3579], ["Si", 0.8333, 0.1667, 0.3579], ["C", 0.1667, 0.6667, 0.3449], ["C", 0.3333, 0.0, 0.3449], ["C", 0.1667, 0.1667, 0.3449], ["C", 0.3333, 0.5, 0.3449], ["C", 0.5, 0.8333, 0.3449], ["C", 0.5, 0.3333, 0.3449], ["C", 0.6667, 0.6667, 0.3449], ["C", 0.8333, 0.0, 0.3449], ["C", 0.6667, 0.1667, 0.3449], ["C", 0.8333, 0.5, 0.3449], ["C", 0.0, 0.8333, 0.3449], ["C", 0.0, 0.3333, 0.3449], ["H", 0.1667, 0.6667, 0.3228], ["H", 0.3333, 0.0, 0.3228], ["H", 0.1667, 0.1667, 0.3228], ["H", 0.3333, 0.5, 0.3228], ["H", 0.5, 0.8333, 0.3228], ["H", 0.5, 0.3333, 0.3228], ["H", 0.6667, 0.6667, 0.3228], ["H", 0.8333, 0.0, 0.3228], ["H", 0.6667, 0.1667, 0.3228], ["H", 0.8333, 0.5, 0.3228], ["H", 0.0, 0.8333, 0.3228], ["H", 0.0, 0.3333, 0.3228], ["Si", 0.0015, 0.5, 0.0052], ["Si", 0.1645, 0.8272, 0.0], ["Si", 0.999, 0.9974, 0.9961], ["Si", 0.1642, 0.3313, 0.9977], ["Si", 0.3305, 0.6643, 0.0006], ["Si", 0.3348, 0.1672, 0.9972], ["Si", 0.4974, 0.5002, 0.9999], ["Si", 0.6667, 0.8364, 0.9982], ["Si", 0.4998, 0.999, 0.9999], ["Si", 0.6692, 0.3431, 0.0007], ["Si", 0.836, 0.67, 0.0044], ["Si", 0.8302, 0.1743, 0.9963], ["C", 0.1678, 0.6669, 0.0149], ["C", 0.3313, 0.999, 0.0119], ["C", 0.1667, 0.1658, 0.0108], ["C", 0.3302, 0.4973, 0.0127], ["C", 0.4993, 0.832, 0.013], ["C", 0.498, 0.334, 0.0127], ["C", 0.6655, 0.6678, 0.0129], ["C", 0.8335, 0.0039, 0.0109], ["C", 0.6648, 0.1708, 0.0125], ["C", 0.8357, 0.5029, 0.0149], ["C", 0.0027, 0.8362, 0.0133], ["C", 1.0, 0.3312, 0.013], ["Si", 0.1671, 0.6669, 0.053], ["Si", 0.333, 0.0004, 0.0513], ["Si", 0.1665, 0.1665, 0.0506], ["Si", 0.3324, 0.4988, 0.0517], ["Si", 0.5004, 0.8334, 0.0517], ["Si", 0.4986, 0.3325, 0.0517], ["Si", 0.6666, 0.6673, 0.0521], ["Si", 0.8336, 0.0014, 0.0504], ["Si", 0.6665, 0.167, 0.0514], ["Si", 0.8338, 0.5002, 0.0534], ["Si", 0.0006, 0.8347, 0.0521], ["Si", 0.0001, 0.3321, 0.0519], ["C", 0.1667, 0.5, 0.0649], ["C", 0.3333, 0.8333, 0.0649], ["C", 0.1667, 1.0, 0.0649], ["C", 0.3333, 0.3333, 0.0649], ["C", 0.5, 0.6667, 0.0649], ["C", 0.5, 0.1667, 0.0649], ["C", 0.6667, 0.5, 0.0649], ["C", 0.8333, 0.8333, 0.0649], ["C", 0.6667, 1.0, 0.0649], ["C", 0.8333, 0.3333, 0.0649], ["C", 0.0, 0.6667, 0.0649], ["C", 0.0, 0.1667, 0.0649], ["Si", 0.1667, 0.5, 0.104], ["Si", 0.3333, 0.8333, 0.104], ["Si", 0.1667, 1.0, 0.104], ["Si", 0.3333, 0.3333, 0.104], ["Si", 0.5, 0.6667, 0.104], ["Si", 0.5, 0.1667, 0.104], ["Si", 0.6667, 0.5, 0.104], ["Si", 0.8333, 0.8333, 0.104], ["Si", 0.6667, 1.0, 0.104], ["Si", 0.8333, 0.3333, 0.104], ["Si", 0.0, 0.6667, 0.104], ["Si", 0.0, 0.1667, 0.104], ["C", 0.1667, 0.6667, 0.117], ["C", 0.3333, 0.0, 0.117], ["C", 0.1667, 0.1667, 0.117], ["C", 0.3333, 0.5, 0.117], ["C", 0.5, 0.8333, 0.117], ["C", 0.5, 0.3333, 0.117], ["C", 0.6667, 0.6667, 0.117], ["C", 0.8333, 0.0, 0.117], ["C", 0.6667, 0.1667, 0.117], ["C", 0.8333, 0.5, 0.117], ["C", 0.0, 0.8333, 0.117], ["C", 0.0, 0.3333, 0.117], ["Si", 0.1667, 0.6667, 0.156], ["Si", 0.3333, 0.0, 0.156], ["Si", 0.1667, 0.1667, 0.156], ["Si", 0.3333, 0.5, 0.156], ["Si", 0.5, 0.8333, 0.156], ["Si", 0.5, 0.3333, 0.156], ["Si", 0.6667, 0.6667, 0.156], ["Si", 0.8333, 0.0, 0.156], ["Si", 0.6667, 0.1667, 0.156], ["Si", 0.8333, 0.5, 0.156], ["Si", 0.0, 0.8333, 0.156], ["Si", 0.0, 0.3333, 0.156], ["C", 1.0, 0.5, 0.1689], ["C", 0.1667, 0.8333, 0.1689], ["C", 0.0, 0.0, 0.1689], ["C", 0.1667, 0.3333, 0.1689], ["C", 0.3333, 0.6667, 0.1689], ["C", 0.3333, 0.1667, 0.1689], ["C", 0.5, 0.5, 0.1689], ["C", 0.6667, 0.8333, 0.1689], ["C", 0.5, 1.0, 0.1689], ["C", 0.6667, 0.3333, 0.1689], ["C", 0.8333, 0.6667, 0.1689], ["C", 0.8333, 0.1667, 0.1689], ["Si", 1.0, 0.5, 0.208], ["Si", 0.1667, 0.8333, 0.208], ["Si", 0.0, 0.0, 0.208], ["Si", 0.1667, 0.3333, 0.208], ["Si", 0.3333, 0.6667, 0.208], ["Si", 0.3333, 0.1667, 0.208], ["Si", 0.5, 0.5, 0.208], ["Si", 0.6667, 0.8333, 0.208], ["Si", 0.5, 1.0, 0.208], ["Si", 0.6667, 0.3333, 0.208], ["Si", 0.8333, 0.6667, 0.208], ["Si", 0.8333, 0.1667, 0.208], ["C", 0.1667, 0.6667, 0.221], ["C", 0.3333, 0.0, 0.221], ["C", 0.1667, 0.1667, 0.221], ["C", 0.3333, 0.5, 0.221], ["C", 0.5, 0.8333, 0.221], ["C", 0.5, 0.3333, 0.221], ["C", 0.6667, 0.6667, 0.221], ["C", 0.8333, 0.0, 0.221], ["C", 0.6667, 0.1667, 0.221], ["C", 0.8333, 0.5, 0.221], ["C", 0.0, 0.8333, 0.221], ["C", 0.0, 0.3333, 0.221], ["H", 0.1667, 0.6667, 0.2431], ["H", 0.3333, 0.0, 0.2431], ["H", 0.1667, 0.1667, 0.2431], ["H", 0.3333, 0.5, 0.2431], ["H", 0.5, 0.8333, 0.2431], ["H", 0.5, 0.3333, 0.2431], ["H", 0.6667, 0.6667, 0.2431], ["H", 0.8333, 0.0, 0.2431], ["H", 0.6667, 0.1667, 0.2431], ["H", 0.8333, 0.5, 0.2431], ["H", 0.0, 0.8333, 0.2431], ["H", 0.0, 0.3333, 0.2431], ["La", 0.4627, 0.8001, 0.9339], ["La", 0.6577, 0.4353, 0.6877], ["O", 0.2972, 0.6, 0.6575], ["N", 0.6495, 0.9399, 0.6588], ["O", 0.9786, 0.4828, 0.8512], ["O", 0.3484, 0.5812, 0.8464], ["O", 0.8301, 0.6841, 0.5985], ["La", 0.2669, 0.0019, 0.7911], ["O", 0.6584, 0.8235, 0.9649], ["O", 0.6551, 0.568, 0.8361], ["O", 0.6591, 0.2604, 0.8569], ["O", 0.5021, 0.9934, 0.9666], ["O", 0.6185, 0.7235, 0.9116], ["N", 0.8932, 0.6056, 0.712], ["N", 0.61, 0.7296, 0.7833], ["N", 0.6687, 0.3512, 0.6052], ["O", 0.4729, 0.0827, 0.7566], ["N", 0.2415, 0.1127, 0.7233], ["La", 0.4401, 0.5073, 0.8114], ["La", 0.0959, 0.0655, 0.8521], ["N", 0.2163, 0.9248, 0.8365], ["La", 0.7047, 0.3913, 0.8121], ["La", 0.4324, 0.0391, 0.866], ["O", 0.0614, 0.2522, 0.8341], ["N", 0.8451, 0.9269, 0.8512], ["La", 0.0312, 0.2338, 0.7843], ["O", 0.3088, 0.6541, 0.9675], ["La", 0.6058, 0.201, 0.9373], ["N", 0.4081, 0.2554, 0.6622], ["O", 0.6857, 0.437, 0.7637], ["N", 0.1538, 0.2042, 0.8992], ["O", 0.2615, 0.551, 0.9147], ["La", 0.9442, 0.1208, 0.9334], ["La", 0.8354, 0.7985, 0.8098], ["La", 0.1453, 0.4241, 0.8739], ["O", 0.9117, 0.6349, 0.803], ["O", 0.654, 0.2194, 0.7028], ["O", 0.4462, 0.2726, 0.8037], ["O", 0.3468, 0.1706, 0.963], ["La", 0.1255, 0.6351, 0.6884], ["La", 0.5232, 0.7254, 0.6869], ["O", 0.3448, 0.1652, 0.6007], ["N", 0.2331, 0.3907, 0.6028], ["La", 0.8114, 0.4765, 0.8832], ["La", 0.0184, 0.2508, 0.6294], ["La", 0.7288, 0.6357, 0.9424], ["La", 0.283, 0.6055, 0.7541], ["La", 0.1218, 0.6559, 0.8182], ["O", 0.3654, 0.7756, 0.7137], ["La", 0.8686, 0.534, 0.6274], ["La", 0.7108, 0.6636, 0.744], ["La", 0.2544, 0.2949, 0.6931], ["O", 0.1521, 0.7959, 0.9671], ["La", 0.6173, 0.9924, 0.7703], ["N", 0.1754, 0.8746, 0.6766], ["La", 0.1799, 0.9529, 0.9334], ["O", 0.6028, 0.4132, 0.9146], ["O", 0.8591, 0.3306, 0.6523], ["N", 0.4012, 0.9955, 0.9125], ["O", 0.0349, 0.5079, 0.6005], ["O", 0.7494, 0.8598, 0.7132], ["La", 0.6273, 0.135, 0.633], ["O", 0.2815, 0.3917, 0.7729], ["La", 0.7594, 0.8344, 0.6268], ["N", 0.5101, 0.5016, 0.7165], ["O", 0.1069, 0.4668, 0.7206], ["O", 0.8098, 0.1505, 0.6015], ["La", 0.6034, 0.7445, 0.8659], ["O", 0.0571, 0.4729, 0.7793], ["O", 0.6824, 0.6021, 0.6509], ["O", 0.0543, 0.0244, 0.796], ["O", 0.3023, 0.7932, 0.7835], ["O", 0.173, 0.8191, 0.6018], ["O", 0.9182, 0.3482, 0.9051], ["O", 0.1561, 0.3309, 0.9636], ["La", 0.4325, 0.2982, 0.7541], ["O", 0.5814, 0.9461, 0.8631], ["La", 0.8764, 0.4109, 0.7427], ["La", 0.0153, 0.9115, 0.7036], ["N", 0.0277, 0.1095, 0.6727], ["O", 0.4998, 0.5083, 0.9664], ["N", 0.5483, 0.6798, 0.5933], ["La", 0.3468, 0.372, 0.9292], ["La", 0.0549, 0.5139, 0.9419], ["La", 0.8025, 0.1434, 0.8489], ["O", 0.6881, 0.3875, 0.9683], ["O", 0.4869, 0.9577, 0.5996], ["O", 0.7512, 0.1605, 0.8038], ["N", 0.9957, 0.0117, 0.6064], ["La", 0.3079, 0.6719, 0.6145], ["N", 0.8325, 0.2057, 0.962], ["La", 0.8104, 0.1038, 0.6948], ["N", 0.0028, 0.9822, 0.9614], ["La", 0.1885, 0.0107, 0.6352], ["La", 0.4674, 0.3993, 0.6225], ["La", 0.3991, 0.0289, 0.7062], ["O", 0.8347, 0.1558, 0.7471], ["O", 0.94, 0.637, 0.9206]]}, "structure_after_r2scan": {"lattice_angstrom": [[9.228, 5.328, 0.0], [-9.228, 5.328, 0.0], [0.0, 0.0, 48.425]], "sites_fractional": [["Si", 0.0047, 0.4964, 0.567], ["Si", 0.1683, 0.8341, 0.5674], ["Si", 0.9999, 0.0029, 0.5704], ["Si", 0.1793, 0.3401, 0.5676], ["Si", 0.3388, 0.6681, 0.5563], ["Si", 0.332, 0.1659, 0.5668], ["Si", 0.5064, 0.5298, 0.5646], ["Si", 0.6467, 0.8097, 0.5642], ["Si", 0.4972, 0.9964, 0.5669], ["Si", 0.6659, 0.3364, 0.5708], ["Si", 0.8369, 0.6711, 0.5652], ["Si", 0.8269, 0.1609, 0.5679], ["C", 0.1682, 0.6666, 0.5532], ["C", 0.334, 1.0, 0.5535], ["C", 0.1665, 0.1672, 0.554], ["C", 0.3338, 0.5012, 0.5497], ["C", 0.5008, 0.8378, 0.5503], ["C", 0.5005, 0.3429, 0.5562], ["C", 0.6763, 0.6686, 0.5493], ["C", 0.8254, 0.9921, 0.5558], ["C", 0.6638, 0.1677, 0.5549], ["C", 0.8367, 0.5001, 0.555], ["C", 0.0042, 0.8376, 0.5541], ["C", 0.0006, 0.3284, 0.5547], ["Si", 0.1661, 0.6665, 0.5133], ["Si", 0.3331, 0.0004, 0.5145], ["Si", 0.1656, 0.1659, 0.515], ["Si", 0.3328, 0.4984, 0.5119], ["Si", 0.5013, 0.8358, 0.5121], ["Si", 0.5007, 0.3363, 0.5154], ["Si", 0.6691, 0.6668, 0.5122], ["Si", 0.8316, 0.9975, 0.5153], ["Si", 0.6659, 0.1676, 0.5152], ["Si", 0.8333, 0.4989, 0.5151], ["Si", 0.0014, 0.8354, 0.5149], ["Si", 0.9993, 0.3312, 0.515], ["C", 0.1667, 0.5, 0.501], ["C", 0.3333, 0.8333, 0.501], ["C", 0.1667, 1.0, 0.501], ["C", 0.3333, 0.3333, 0.501], ["C", 0.5, 0.6667, 0.501], ["C", 0.5, 0.1667, 0.501], ["C", 0.6667, 0.5, 0.501], ["C", 0.8333, 0.8333, 0.501], ["C", 0.6667, 1.0, 0.501], ["C", 0.8333, 0.3333, 0.501], ["C", 0.0, 0.6667, 0.501], ["C", 0.0, 0.1667, 0.501], ["Si", 0.1667, 0.5, 0.4619], ["Si", 0.3333, 0.8333, 0.4619], ["Si", 0.1667, 1.0, 0.4619], ["Si", 0.3333, 0.3333, 0.4619], ["Si", 0.5, 0.6667, 0.4619], ["Si", 0.5, 0.1667, 0.4619], ["Si", 0.6667, 0.5, 0.4619], ["Si", 0.8333, 0.8333, 0.4619], ["Si", 0.6667, 1.0, 0.4619], ["Si", 0.8333, 0.3333, 0.4619], ["Si", 0.0, 0.6667, 0.4619], ["Si", 0.0, 0.1667, 0.4619], ["C", 0.1667, 0.6667, 0.4489], ["C", 0.3333, 0.0, 0.4489], ["C", 0.1667, 0.1667, 0.4489], ["C", 0.3333, 0.5, 0.4489], ["C", 0.5, 0.8333, 0.4489], ["C", 0.5, 0.3333, 0.4489], ["C", 0.6667, 0.6667, 0.4489], ["C", 0.8333, 0.0, 0.4489], ["C", 0.6667, 0.1667, 0.4489], ["C", 0.8333, 0.5, 0.4489], ["C", 0.0, 0.8333, 0.4489], ["C", 0.0, 0.3333, 0.4489], ["Si", 0.1667, 0.6667, 0.4099], ["Si", 0.3333, 0.0, 0.4099], ["Si", 0.1667, 0.1667, 0.4099], ["Si", 0.3333, 0.5, 0.4099], ["Si", 0.5, 0.8333, 0.4099], ["Si", 0.5, 0.3333, 0.4099], ["Si", 0.6667, 0.6667, 0.4099], ["Si", 0.8333, 0.0, 0.4099], ["Si", 0.6667, 0.1667, 0.4099], ["Si", 0.8333, 0.5, 0.4099], ["Si", 0.0, 0.8333, 0.4099], ["Si", 0.0, 0.3333, 0.4099], ["C", 1.0, 0.5, 0.397], ["C", 0.1667, 0.8333, 0.397], ["C", 0.0, 0.0, 0.397], ["C", 0.1667, 0.3333, 0.397], ["C", 0.3333, 0.6667, 0.397], ["C", 0.3333, 0.1667, 0.397], ["C", 0.5, 0.5, 0.397], ["C", 0.6667, 0.8333, 0.397], ["C", 0.5, 1.0, 0.397], ["C", 0.6667, 0.3333, 0.397], ["C", 0.8333, 0.6667, 0.397], ["C", 0.8333, 0.1667, 0.397], ["Si", 1.0, 0.5, 0.3579], ["Si", 0.1667, 0.8333, 0.3579], ["Si", 0.0, 0.0, 0.3579], ["Si", 0.1667, 0.3333, 0.3579], ["Si", 0.3333, 0.6667, 0.3579], ["Si", 0.3333, 0.1667, 0.3579], ["Si", 0.5, 0.5, 0.3579], ["Si", 0.6667, 0.8333, 0.3579], ["Si", 0.5, 1.0, 0.3579], ["Si", 0.6667, 0.3333, 0.3579], ["Si", 0.8333, 0.6667, 0.3579], ["Si", 0.8333, 0.1667, 0.3579], ["C", 0.1667, 0.6667, 0.3449], ["C", 0.3333, 0.0, 0.3449], ["C", 0.1667, 0.1667, 0.3449], ["C", 0.3333, 0.5, 0.3449], ["C", 0.5, 0.8333, 0.3449], ["C", 0.5, 0.3333, 0.3449], ["C", 0.6667, 0.6667, 0.3449], ["C", 0.8333, 0.0, 0.3449], ["C", 0.6667, 0.1667, 0.3449], ["C", 0.8333, 0.5, 0.3449], ["C", 0.0, 0.8333, 0.3449], ["C", 0.0, 0.3333, 0.3449], ["H", 0.1667, 0.6667, 0.3228], ["H", 0.3333, 0.0, 0.3228], ["H", 0.1667, 0.1667, 0.3228], ["H", 0.3333, 0.5, 0.3228], ["H", 0.5, 0.8333, 0.3228], ["H", 0.5, 0.3333, 0.3228], ["H", 0.6667, 0.6667, 0.3228], ["H", 0.8333, 0.0, 0.3228], ["H", 0.6667, 0.1667, 0.3228], ["H", 0.8333, 0.5, 0.3228], ["H", 0.0, 0.8333, 0.3228], ["H", 0.0, 0.3333, 0.3228], ["Si", 0.0018, 0.4995, 0.0094], ["Si", 0.1612, 0.8254, 0.9994], ["Si", 0.9973, 0.9977, 0.9967], ["Si", 0.165, 0.3298, 0.998], ["Si", 0.3292, 0.661, 0.9998], ["Si", 0.3328, 0.1639, 0.9974], ["Si", 0.4931, 0.4943, 0.9995], ["Si", 0.6658, 0.8365, 0.9966], ["Si", 0.497, 0.9949, 0.9993], ["Si", 0.665, 0.3379, 0.0], ["Si", 0.8351, 0.6707, 0.0083], ["Si", 0.8284, 0.1721, 0.996], ["C", 0.1673, 0.6663, 0.0146], ["C", 0.3291, 0.9956, 0.0117], ["C", 0.1659, 0.1646, 0.0113], ["C", 0.3298, 0.4963, 0.0129], ["C", 0.4981, 0.8291, 0.0123], ["C", 0.4969, 0.3313, 0.0128], ["C", 0.6643, 0.6659, 0.0115], ["C", 0.8312, 0.0023, 0.0107], ["C", 0.6631, 0.1681, 0.012], ["C", 0.8341, 0.5013, 0.0144], ["C", 0.001, 0.8351, 0.0136], ["C", 0.9989, 0.3311, 0.0126], ["Si", 0.1682, 0.6675, 0.0533], ["Si", 0.3325, 0.9997, 0.051], ["Si", 0.1668, 0.1665, 0.0506], ["Si", 0.3326, 0.4983, 0.0515], ["Si", 0.5005, 0.8329, 0.0512], ["Si", 0.4977, 0.3311, 0.0515], ["Si", 0.6658, 0.6674, 0.0522], ["Si", 0.8323, 0.0009, 0.0502], ["Si", 0.665, 0.1657, 0.051], ["Si", 0.8329, 0.4996, 0.0541], ["Si", 0.001, 0.8353, 0.0527], ["Si", 0.0002, 0.3317, 0.0524], ["C", 0.1667, 0.5, 0.0649], ["C", 0.3333, 0.8333, 0.0649], ["C", 0.1667, 1.0, 0.0649], ["C", 0.3333, 0.3333, 0.0649], ["C", 0.5, 0.6667, 0.0649], ["C", 0.5, 0.1667, 0.0649], ["C", 0.6667, 0.5, 0.0649], ["C", 0.8333, 0.8333, 0.0649], ["C", 0.6667, 1.0, 0.0649], ["C", 0.8333, 0.3333, 0.0649], ["C", 0.0, 0.6667, 0.0649], ["C", 0.0, 0.1667, 0.0649], ["Si", 0.1667, 0.5, 0.104], ["Si", 0.3333, 0.8333, 0.104], ["Si", 0.1667, 1.0, 0.104], ["Si", 0.3333, 0.3333, 0.104], ["Si", 0.5, 0.6667, 0.104], ["Si", 0.5, 0.1667, 0.104], ["Si", 0.6667, 0.5, 0.104], ["Si", 0.8333, 0.8333, 0.104], ["Si", 0.6667, 1.0, 0.104], ["Si", 0.8333, 0.3333, 0.104], ["Si", 0.0, 0.6667, 0.104], ["Si", 0.0, 0.1667, 0.104], ["C", 0.1667, 0.6667, 0.117], ["C", 0.3333, 0.0, 0.117], ["C", 0.1667, 0.1667, 0.117], ["C", 0.3333, 0.5, 0.117], ["C", 0.5, 0.8333, 0.117], ["C", 0.5, 0.3333, 0.117], ["C", 0.6667, 0.6667, 0.117], ["C", 0.8333, 0.0, 0.117], ["C", 0.6667, 0.1667, 0.117], ["C", 0.8333, 0.5, 0.117], ["C", 0.0, 0.8333, 0.117], ["C", 0.0, 0.3333, 0.117], ["Si", 0.1667, 0.6667, 0.156], ["Si", 0.3333, 0.0, 0.156], ["Si", 0.1667, 0.1667, 0.156], ["Si", 0.3333, 0.5, 0.156], ["Si", 0.5, 0.8333, 0.156], ["Si", 0.5, 0.3333, 0.156], ["Si", 0.6667, 0.6667, 0.156], ["Si", 0.8333, 0.0, 0.156], ["Si", 0.6667, 0.1667, 0.156], ["Si", 0.8333, 0.5, 0.156], ["Si", 0.0, 0.8333, 0.156], ["Si", 0.0, 0.3333, 0.156], ["C", 1.0, 0.5, 0.1689], ["C", 0.1667, 0.8333, 0.1689], ["C", 0.0, 0.0, 0.1689], ["C", 0.1667, 0.3333, 0.1689], ["C", 0.3333, 0.6667, 0.1689], ["C", 0.3333, 0.1667, 0.1689], ["C", 0.5, 0.5, 0.1689], ["C", 0.6667, 0.8333, 0.1689], ["C", 0.5, 1.0, 0.1689], ["C", 0.6667, 0.3333, 0.1689], ["C", 0.8333, 0.6667, 0.1689], ["C", 0.8333, 0.1667, 0.1689], ["Si", 1.0, 0.5, 0.208], ["Si", 0.1667, 0.8333, 0.208], ["Si", 0.0, 0.0, 0.208], ["Si", 0.1667, 0.3333, 0.208], ["Si", 0.3333, 0.6667, 0.208], ["Si", 0.3333, 0.1667, 0.208], ["Si", 0.5, 0.5, 0.208], ["Si", 0.6667, 0.8333, 0.208], ["Si", 0.5, 1.0, 0.208], ["Si", 0.6667, 0.3333, 0.208], ["Si", 0.8333, 0.6667, 0.208], ["Si", 0.8333, 0.1667, 0.208], ["C", 0.1667, 0.6667, 0.221], ["C", 0.3333, 0.0, 0.221], ["C", 0.1667, 0.1667, 0.221], ["C", 0.3333, 0.5, 0.221], ["C", 0.5, 0.8333, 0.221], ["C", 0.5, 0.3333, 0.221], ["C", 0.6667, 0.6667, 0.221], ["C", 0.8333, 0.0, 0.221], ["C", 0.6667, 0.1667, 0.221], ["C", 0.8333, 0.5, 0.221], ["C", 0.0, 0.8333, 0.221], ["C", 0.0, 0.3333, 0.221], ["H", 0.1667, 0.6667, 0.2431], ["H", 0.3333, 0.0, 0.2431], ["H", 0.1667, 0.1667, 0.2431], ["H", 0.3333, 0.5, 0.2431], ["H", 0.5, 0.8333, 0.2431], ["H", 0.5, 0.3333, 0.2431], ["H", 0.6667, 0.6667, 0.2431], ["H", 0.8333, 0.0, 0.2431], ["H", 0.6667, 0.1667, 0.2431], ["H", 0.8333, 0.5, 0.2431], ["H", 0.0, 0.8333, 0.2431], ["H", 0.0, 0.3333, 0.2431], ["La", 0.4444, 0.7832, 0.9322], ["La", 0.6265, 0.3795, 0.6861], ["O", 0.274, 0.547, 0.6564], ["N", 0.6263, 0.8912, 0.6589], ["O", 0.9419, 0.4172, 0.8478], ["O", 0.3246, 0.5075, 0.8469], ["O", 0.8219, 0.6782, 0.5987], ["La", 0.2364, 0.9391, 0.7915], ["O", 0.6591, 0.8259, 0.963], ["O", 0.6439, 0.4965, 0.8378], ["O", 0.632, 0.1981, 0.8584], ["O", 0.4986, 0.9854, 0.966], ["O", 0.5576, 0.65, 0.9125], ["N", 0.8657, 0.545, 0.7131], ["N", 0.58, 0.6432, 0.7857], ["N", 0.6649, 0.3404, 0.6065], ["O", 0.4512, 0.0197, 0.7523], ["N", 0.2174, 0.0455, 0.7196], ["La", 0.4164, 0.427, 0.8122], ["La", 0.0611, 0.9967, 0.8534], ["N", 0.1824, 0.8556, 0.8353], ["La", 0.6808, 0.3162, 0.8114], ["La", 0.4063, 0.9857, 0.8651], ["O", 0.028, 0.1813, 0.8353], ["N", 0.8133, 0.8586, 0.8524], ["La", 0.0052, 0.1675, 0.7847], ["O", 0.3003, 0.6452, 0.967], ["La", 0.5909, 0.1851, 0.936], ["N", 0.3729, 0.2408, 0.6599], ["O", 0.6529, 0.3623, 0.7636], ["N", 0.1251, 0.1522, 0.9017], ["O", 0.2177, 0.5064, 0.913], ["La", 0.908, 0.0778, 0.9333], ["La", 0.809, 0.7223, 0.8106], ["La", 0.1096, 0.3642, 0.8725], ["O", 0.894, 0.569, 0.796], ["O", 0.6002, 0.1433, 0.6871], ["O", 0.4209, 0.1911, 0.8051], ["O", 0.3456, 0.1654, 0.9633], ["La", 0.0839, 0.5515, 0.6864], ["La", 0.5042, 0.6643, 0.685], ["O", 0.3342, 0.1563, 0.6002], ["N", 0.2283, 0.3834, 0.6014], ["La", 0.7812, 0.4301, 0.8795], ["La", 0.0281, 0.2491, 0.6291], ["La", 0.709, 0.5983, 0.9395], ["La", 0.2778, 0.5444, 0.7537], ["La", 0.1019, 0.596, 0.816], ["O", 0.3542, 0.7146, 0.7147], ["La", 0.8656, 0.5328, 0.6284], ["La", 0.6874, 0.6002, 0.7443], ["La", 0.2164, 0.2361, 0.6947], ["O", 0.136, 0.7883, 0.9669], ["La", 0.5861, 0.9319, 0.7699], ["N", 0.1398, 0.7972, 0.671], ["La", 0.1778, 0.9596, 0.9335], ["O", 0.5803, 0.3841, 0.9137], ["O", 0.8874, 0.3499, 0.6545], ["N", 0.3896, 0.9744, 0.9124], ["O", 0.032, 0.5072, 0.6006], ["O", 0.7195, 0.8016, 0.7141], ["La", 0.6303, 0.1242, 0.635], ["O", 0.2568, 0.3152, 0.7734], ["La", 0.7636, 0.8309, 0.628], ["N", 0.4866, 0.4398, 0.7181], ["O", 0.0911, 0.4051, 0.7209], ["O", 0.8171, 0.1532, 0.6021], ["La", 0.5676, 0.679, 0.8661], ["O", 0.0523, 0.4161, 0.7804], ["O", 0.667, 0.5799, 0.653], ["O", 0.0211, 0.9574, 0.7957], ["O", 0.2926, 0.7351, 0.7831], ["O", 0.1726, 0.8168, 0.6009], ["O", 0.889, 0.2975, 0.9039], ["O", 0.1544, 0.328, 0.9645], ["La", 0.4071, 0.2275, 0.7523], ["O", 0.5483, 0.8813, 0.8697], ["La", 0.8734, 0.3786, 0.747], ["La", 0.9911, 0.8411, 0.7003], ["N", 0.9957, 0.0454, 0.672], ["O", 0.4906, 0.4948, 0.9663], ["N", 0.532, 0.6731, 0.5917], ["La", 0.3287, 0.3647, 0.929], ["La", 0.0206, 0.4632, 0.9402], ["La", 0.7713, 0.076, 0.8507], ["O", 0.6893, 0.3841, 0.9677], ["O", 0.4885, 0.96, 0.6001], ["O", 0.7129, 0.092, 0.806], ["N", 0.9965, 0.0112, 0.6058], ["La", 0.2964, 0.6702, 0.6181], ["N", 0.8355, 0.2065, 0.9618], ["La", 0.7853, 0.0358, 0.6961], ["N", 0.999, 0.9769, 0.9624], ["La", 0.1804, 0.9956, 0.6343], ["La", 0.4558, 0.3897, 0.6223], ["La", 0.3698, 0.9489, 0.7036], ["O", 0.8058, 0.1078, 0.748], ["O", 0.9012, 0.5795, 0.9185]]}, "definitions": "The barrier for holes is the channel's valence edge less the insulator's, and that for electrons is the insulator's conduction edge less the channel's. By our own rule, the glass's valence edge passes over one filled level for every 20 anions, which in oxides usually puts it 0.2 to 0.7 eV under the highest, and with nitrogen can put it further. Its conduction edge passes over up to as many empty levels that are spread over fewer than ten atoms.", "run_times": ["r²SCAN and HSE06 on the channel's crystal (8 atoms): 8 s on 16 vCPUs (Intel Xeon).", "melt, quench and vibrations of the glass with PET-MAD, 6 runs (92 atoms): 809 to 1,671 s each on 4 vCPUs (AMD EPYC, Intel Xeon).", "r²SCAN relaxation of the glass in the DFT code, 6 runs (92 atoms): 412 to 1,314 s each on 16 vCPUs (AMD EPYC).", "levels of the glass in the DFT code, once with HSE06 and twice with dielectric-dependent PBE0, 6 runs (92 atoms): 327 to 481 s each on 16 vCPUs (AMD EPYC).", "melt and quench of the insulator on the channel with PET-MAD, 10 runs (266 atoms): 632 to 1,019 s each on 16 vCPUs (AMD EPYC, Intel Xeon).", "r²SCAN relaxation of the stack in the DFT code, 10 runs (362 atoms): 294 to 663 s each on 16 vCPUs (AMD EPYC, Intel Xeon)."]}